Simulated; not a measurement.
{"formula": "SrNi3Rh4O12", "space_group": "Im-3", "property": "a calculation that gave no result", "of": {"calculation": "the spins' linear response", "settings": {"transition": "Curie", "functional": "r2SCAN"}}, "method": {"name": "the spins' linear response, for the crystal as relaxed in r²SCAN+U (U = 2.4 eV on Ni)", "program": "dft"}, "notes": ["The remaining notes are on the crystal's structure and ground state.", "r²SCAN+U can choose the wrong magnetic order, or give one to a crystal that really has none."], "caution": "The crystal's structure or ground state is in some doubt; see the notes after the results.", "structure": {"cell": {"a": 7.464}, "sites": [["Sr", "2a", 0, 0, 0], ["Ni", "6b", 0, 0.5, 0.5], ["Rh", "8c", 0.25, 0.25, 0.25], ["O", "24g", 0, 0.1777, 0.3117]], "relaxed_in": "r²SCAN+U (U = 2.4 eV on Ni)", "starting_structure": "a calculated one from the Open Quantum Materials Database"}, "ground_state": {"method": "r²SCAN+U", "program": "dft", "energy_above_hull_meV_per_atom": 87, "magnetic_order": "ferrimagnetic", "kind_of_order_is_decided_in_this_method": false}, "notes_on_the_results": {"notes": ["The calculation in r²SCAN gave no ordering temperature. The response leaves out the U with which the crystal was relaxed. The response couldn't be completed, as happens where a moment dies on the finer mesh or the state is unstable, so there are no values.", "The remaining notes are on the crystal's structure and ground state.", "The magnetic order is undecided, since the lowest states are too close to rank with confidence.", "The crystal comes out as a metal with its U, which suits insulators: a U favours moments, and an order of charges or orbitals that would open a gap can be missed.", "The ground state leaves out spin–orbit coupling, which is strong on Rh, and can change or remove the moments, and with them the order and any gap."]}, "run_times": {"this_calculation": ["r²SCAN single point (20 atoms, 5×5×5 k-mesh, spin-polarised, light settings): 32 s on 4 vCPUs (Intel Xeon).", "r²SCAN single point with exchange couplings, stopped by an error (20 atoms, 8×8×8 k-mesh, spin-polarised): 16 min on 16 vCPUs (Intel Xeon).", "Together these used 4.4 vCPU-hours."]}}